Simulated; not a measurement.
{"formula": "Ag2Al2Te3Se", "space_group": "C2", "property": "point defect", "of": {"defect": "Al vacancy"}, "method": {"name": "r²SCAN+rVV10 supercell at one k-point, searched from several starting structures in PBEsol, corrected for its size, and set against HSE06's band edges", "program": "VASP 6.6.1, with our DFT code for the band edges and the permittivity, and pydefect 0.10.1 for the correction", "known_error": "This sort of defect wasn't checked systematically, but donors' levels deeper than 0.1 eV were 0.4 eV from measured ones on average, and anion vacancies' 0.6 eV; formation energies were 0.5 eV off for Schottky and Frenkel pairs, nearly all in halides, and a like calculation of neutral oxygen vacancies was 0.8 eV off."}, "notes": ["Charges from +3 to −3 were calculated, in a supercell of 48 atoms whose images lie 11.6 Å apart. There, at one mean-value k-point, away from Γ, VASP relaxed 49 defect structures with PBEsol, and then, with r²SCAN+rVV10, the best at each charge that the defect held. A relaxation stops, often at its first step in the second functional, once it is predicted to gain under 4 meV more in the first or 8 meV in the second, and that gain is counted. One that runs out of steps may have up to 50 meV left. The size correction (after Kumagai and Oba) uses a static permittivity of 9.1 to 9.4 by axis.", "The remaining notes are on the crystal's structure and ground state.", "r²SCAN+rVV10 puts Cu's and Ag's filled d levels too high, so such a compound's gap is typically 0.6 to 1.1 eV too narrow, and can close.", "With spin–orbit coupling a gap in r²SCAN+rVV10 is usually too narrow, so it needn't be nearer the real one than the gap without."], "caution": "Some of these results are doubtful; see the notes after them.", "values": {"host_band_gap_eV": 2.07, "stable_charges": [0, -1, -2, -3], "further_charges_may_be_stable": true, "transition_levels": [{"charges": "0/-1", "above_valence_band_eV": null, "below_conduction_band_eV": null}, {"charges": "-1/-2", "above_valence_band_eV": null, "below_conduction_band_eV": null}, {"charges": "-2/-3", "above_valence_band_eV": null, "below_conduction_band_eV": null}], "formation_energy_with_fermi_level_at_valence_band_top_eV": {"+3": 2.33, "+2": 2.31, "+1": 2.1, "0": null, "-1": 2.63, "-2": null, "-3": 4.91}, "formation_energy_with_fermi_level_in_mid_gap_eV": null, "growth_for_these_energies": {"favours_the_defect": "most", "chemical_potentials_from_elements_at_0_K_eV": {"Al": -1.47}, "in_equilibrium_with": ["the phases into which the crystal would decompose, in its place", "elemental Te", "solid AgAlTe₂ from the Materials Project", "solid Ag₂Te from our own calculations"]}, "opposite_growth": {"chemical_potentials_from_elements_at_0_K_eV": {"Al": -1.1}, "in_equilibrium_with": ["the phases into which the crystal would decompose, in its place", "elemental Ag", "solid AgAlTe₂ from the Materials Project", "solid Ag₂Te from our own calculations"], "adds_to_formation_energy_eV": 0.37}, "unpaired_electrons": {"0": 1, "-1": 0, "-2": 1, "-3": 0}}, "structure": {"cell": {"a": 13.175, "b": 6.289, "c": 6.218, "beta": 117.11}, "sites": [["Ag", "4c", 0.1188, 0, 0.8582], ["Al", "4c", 0.1205, 0.4774, 0.3822], ["Te", "2a", 0, 0.7102, 0], ["Te", "4c", 0.25, 0.7346, 0.7307], ["Se", "2b", 0, 0.27, 0.5]], "relaxed_in": "r²SCAN+rVV10", "starting_structure": "a calculated one from the Open Quantum Materials Database"}, "ground_state": {"method": "r²SCAN+rVV10", "program": "our DFT code", "energy_above_hull_meV_per_atom": 15, "magnetic_order": "none"}, "notes_on_the_results": {"notes": ["Aligned by the mean electrostatic potential, HSE06's valence-band top lies 0.33 eV below r²SCAN+rVV10's, and its conduction-band bottom 0.13 eV above r²SCAN+rVV10's, whose gap is 1.61 eV with the supercell's settings. These values leave out spin–orbit coupling, which narrows the ground state's gap by 0.13 eV. Unless it is said below, a deep level stays put while those edges move, so its depth changes by that edge's shift.", "No positive state was found to be stable in the gap (though the crossing (+1/0) lies only 0.11 eV inside the valence band). It isn't clear whether one of its orbitals shifts with a band edge from r²SCAN to HSE06, which leaves its acceptor level (between 0.31 and 0.64 eV above the valence-band top), its level (−1/−2) and its level (−2/−3) unsettled.", "At a charge of −3, its nearest Se (at first 2.41 Å away) moves about 0.1 Å inwards, and its 3 nearest Te (at first 2.62 Å away) move about 0.2 Å inwards. At a charge of −2, with one unpaired electron and 48% of the atoms' spin on two Te, its nearest Se (at first 2.41 Å away) moves about 0.1 Å inwards, and its 3 nearest Te (at first 2.62 Å away) move about 0.25 Å inwards. At a charge of −1, its nearest Se (at first 2.41 Å away) moves about 0.1 Å inwards, and its 3 nearest Te (at first 2.62 Å away) move by 0.1 to 0.6 Å inwards, and two Te have formed a bond of 2.95 Å. At a charge of 0, with one unpaired electron and 41% of the atoms' spin on one Te and one Se, its nearest Se (at first 2.41 Å away) moves about 0.1 Å inwards, and its 3 nearest Te (at first 2.62 Å away) move by 0.2 to 0.6 Å inwards, and two Te have formed a bond of 2.94 Å.", "At a charge of +1 it or the atoms near it can rearrange, but the best such structure that was found misses being stable by 0.11 eV where it comes nearest: one Te atom nearby moves 1.6 Å towards the site, and then has 2 Te at 2.88 to 2.92 Å, 1 Al at 2.89 Å and 1 Se at 3.45 Å.", "These energies put the crystal 16 meV per atom above its competing phases of other formulas, which is within the functional's error, so it is taken as level with them, which narrows the chemical potentials' range or fixes them.", "At a charge of −1 the defect can capture an electron from the conduction-band bottom, which frees 1.22 eV. Its luminescence isn't settled, since its level (−1/−2) turns on whether one of its orbitals moves with a band edge, which is in doubt, so these numbers are only for information. The atoms then move, by 11.5 amu^½ Å in mass-weighted distance, and give 0.79 eV to phonons, so the emission peaks at 0.43 eV. Of that relaxation, 0.02 eV is the correction for the cell's size, mostly for the ions' polarisation beyond it. The motion and its forces are only those within the cell. By the forces that set off that motion, the phonons' mean energy is 15 meV, and so the Huang–Rhys factor is 52. That makes the band 0.26 eV wide at half its height in the cold, and 0.48 eV at 300 K. The two states' parabolas cross 0.06 eV up, which is the classical barrier to capture without light. Any error in HSE06's gap passes into these energies.", "At a charge of +1 at least one starting structure didn't settle, or rearranged the whole cell, and is left out. At a charge of −1 or above, the vacancy's holes can bond the anions around it in many ways. So further starting structures brought those anions together, or moved one towards the empty site. The most promising new structures, if any, were also relaxed in r²SCAN+rVV10, and count where it finds them clearly lower. A still lower one isn't ruled out.", "These numbers aren't settled, and are only for information. With the Fermi level at the valence-band top, the formation energy came out at 1.99 eV at a charge of 0 and 3.48 eV at −2. Counted from the valence-band top, the runs put the level (0/−1) at 0.64 eV, the level (−1/−2) at 0.85 eV and the level (−2/−3) at 1.44 eV. In mid-gap the formation energy came out at 1.41 eV.", "With the Fermi level less than 0.43 eV below the conduction-band bottom its energy is below zero, so it would form until it had pushed the Fermi level back.", "The size correction reaches 2.1 eV, so the energy at a charge of −3 is less sure. Only the nearest neighbours are listed, so longer bonds may be left out."]}, "run_times": {"this_property": ["Our DFT code, r²SCAN single point, 2 runs (8 atoms): 12 s (48 k-points) and 15 s (180 k-points) on 4 vCPUs (AMD EPYC).", "Our DFT code, r²SCAN single point with band energies, 3 runs (8 atoms): from 7 s (48 k-points, bands at 5 k-points) to 23 s (75 k-points, bands at 4 k-points) on 4 vCPUs, summing to 46 s.", "Our DFT code, HSE06 single point with band energies (8 atoms, 50 k-points, bands at 3 k-points): 1.7 min on 16 vCPUs (AMD EPYC).", "Our DFT code, r²SCAN DFPT Γ-point phonons, permittivity and Born charges with their ground state (8 atoms, 72 k-points, 6×6×6 k-mesh for the density and further k-points of its own for the field's response): 6 s on one H100 GPU.", "pydefect, finite-size charge corrections, 59 runs: 2 to 3 s each on 4 vCPUs, summing to 2.4 min.", "Its runs, timed or not, include those on the perfect crystal, and any on an element, but not those behind its hull of competing phases."]}}